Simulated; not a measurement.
{"formula": "CdIn2GeAs4", "space_group": "I-42m", "property": "band gap", "method": {"name": "HSE06, without phonons or spin–orbit coupling, but for the values that name the coupling", "program": "dft"}, "notes": ["The change that spin–orbit coupling makes to the gap is from HSE06 made self-consistent with it.", "In our tests on 16 gaps under 4 eV, HSE06 with the coupling was 0.2 eV narrower than measured on average, and it can be 1 eV narrower in an ionic crystal."], "values": {"band_gap_eV": 0.47, "gap_type": "direct", "valence_top_at": "Γ", "conduction_bottom_at": "Γ", "least_direct_gap_eV": 0.47, "band_gap_with_spin_orbit_eV": 0.38, "least_direct_gap_with_spin_orbit_eV": 0.38}, "structure": {"cell": {"a": 6.022, "c": 11.698}, "sites": [["Cd", "2a", 0, 0, 0], ["In", "4d", 0, 0.5, 0.25], ["Ge", "2b", 0, 0, 0.5], ["As", "8i", 0.235, 0.235, 0.3812]], "relaxed_in": "r²SCAN+rVV10", "starting_structure": "a calculated one from the Alexandria database"}, "ground_state": {"method": "r²SCAN+rVV10", "program": "dft", "energy_above_hull_meV_per_atom": 6, "band_gap_eV": 0.14, "magnetic_order": "none"}, "notes_on_the_results": {"on_the_method": {"known_error": "In our tests on 27 semiconductors to which it gave under 1 eV, HSE06 missed the measured gap by 0.2 eV on average."}}, "run_times": {"this_property": ["HSE06 single point (8 atoms, 75 k-points): 27 s on 16 vCPUs (AMD EPYC).", "HSE06 single point with band energies (8 atoms, 75 k-points, bands at 3 k-points): 81 s on 16 vCPUs (AMD EPYC).", "r²SCAN+SOC single point with band energies (8 atoms, 75 k-points, with a search for the band edges): 55 s on 16 vCPUs (AMD EPYC).", "HSE06+SOC single point (8 atoms, 75 k-points): 4.1 min on 16 vCPUs (AMD EPYC).", "HSE06+SOC single point with band energies, 3 runs (8 atoms, 75 k-points, bands at 3 k-points): 2.2 to 5.0 min each on 32 vCPUs, summing to 11 min.", "r²SCAN single point, 2 runs (8 atoms): 5 s (75 k-points) and 9 s (200 k-points) on 4 vCPUs (AMD EPYC).", "r²SCAN single point with band energies, 4 runs (8 atoms, 5×5×5 k-mesh): from 7 s (bands at 3 k-points) to 37 s (bands at 70 k-points) on 4 vCPUs (AMD EPYC), summing to 71 s.", "Together these used 7.8 vCPU-hours."]}}